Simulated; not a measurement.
{"formula": "Sr3TlBi2", "space_group": "Immm", "property": "relaxed structure and formation energy", "method": {"name": "r²SCAN+rVV10", "program": "dft"}, "notes": ["A learned potential took the relaxation's first steps, and DFT finished it. No distortion of lower symmetry was looked for, except any that an order of spins or orbitals brings, so the crystal may be unstable against one.", "The values with spin–orbit coupling rest on a further run, with no atom moved. All the others leave it out.", "The hull is built from a list of measured and predicted phases of these elements, in the same method. Most of those were relaxed by a learned potential and then loosely by DFT, which in a few left the potential's cell as it was.", "Without spin–orbit coupling, which lowers free atoms of Tl, Pb, Bi and Po, the cohesive energy is too high.", "The states at the Fermi level are averaged over about 0.1 eV.", "A label such as Sr1 counts that element's sites, in the structure's order.", "The formation energy is relative to fcc Sr (ferromagnetic in r²SCAN+rVV10, unlike the real metal; the moments lower that metal by about 8 meV per Sr atom), hcp Tl and rhombohedral Bi.", "Our list of phases has no other structure of this formula, so none was compared."], "structure": {"cell": {"a": 4.664, "b": 5.082, "c": 18.181}, "sites": [["Sr", "2a", 0, 0, 0], ["Sr", "4j", 0.5, 0, 0.3265], ["Tl", "2c", 0.5, 0.5, 0], ["Bi", "4j", 0.5, 0, 0.1394]], "relaxed_in": "r²SCAN+rVV10", "before_relaxation": {"source": "a guess, made by putting other elements into another crystal's structure, and relaxing or resizing it with learned potentials", "space_group": "Immm", "cell": {"a": 4.687, "b": 5.112, "c": 18.218}, "sites": [["Sr", "2a", 0, 0, 0], ["Sr", "4j", 0.5, 0, 0.3272], ["Tl", "2c", 0.5, 0.5, 0], ["Bi", "4j", 0.5, 0, 0.1391]]}}, "values": {"formation_energy_eV_per_atom": -0.946, "energy_above_hull_meV_per_atom": 2, "cohesive_energy_eV_per_atom": 3.16, "band_gap_eV": 0.0, "states_at_fermi_level_per_eV_per_atom": 0.13, "unenhanced_sommerfeld_coefficient_mJ_per_K2_per_mol_of_atoms": 0.31, "density_g_per_cm3": 6.82, "volume_Å3_per_atom": 35.91, "magnetic_order": "none", "formation_energy_with_spin_orbit_eV_per_atom": -0.941, "band_gap_with_spin_orbit_eV": 0.0, "states_at_fermi_level_with_spin_orbit_per_eV_per_atom": 0.25, "dimensions_of_bonding": 3, "is_polar": false, "nearest_neighbours_Å": {"Sr–Bi": 3.4, "Sr–Tl": 3.45}, "neighbours": {"Sr1": "4 Bi at 3.44 Å, 4 Tl at 3.45 Å and 4 Sr at 4.05 Å", "Sr2": "5 Bi (1 at 3.40 and 4 at 3.50 Å), 2 Tl at 3.92 Å and 2 Sr at 4.05 Å", "Tl": "8 Sr (4 at 3.45 and 4 at 3.92 Å) and 4 Bi at 3.59 Å [distorted cuboctahedron]", "Bi": "7 Sr (1 at 3.40, 2 at 3.44 and 4 at 3.50 Å) and 2 Tl at 3.59 Å"}, "lowest_mixture_of_other_formulas": [{"formula": "Sr4Bi3", "space_group": "Pbam", "share_of_atoms": 0.778, "formation_energy_eV_per_atom": -1.121, "structure_is_by_analogy": true}, {"formula": "SrTl2", "space_group": "P6_3/mmc", "share_of_atoms": 0.167, "formation_energy_eV_per_atom": -0.458, "structure_is_from": "the Materials Project"}, {"formula": "Tl", "share_of_atoms": 0.056}], "energy_above_that_mixture_meV_per_atom": 2}, "notes_on_the_results": {"notes": ["The Sr₄Bi₃ in the mixture lies 22 meV per atom below a measured form, which is in space group I-43d (COD 4344124).", "The relaxed crystal is itself among the listed phases, one built by analogy with a form of Ca₃TlBi₂.", "No moments survive from a start with parallel spins."], "on_the_method": {"known_error": "On compounds with a large volume per atom in our tests, it missed measured formation enthalpies by 0.06 eV per atom and volumes by 1.7% on average. Its competing phases and elements may have used any of our builds. Put on one zero, their energies agreed within 0.13 meV per atom in nine of ten, but about one magnetic run in fifty ended in another state."}}, "run_times": {"relaxation_and_ground_state": ["The learned potential PET-MAD, first guess at the structure, which DFT may not use (6 atoms): 10 s on 4 vCPUs (AMD EPYC).", "r²SCAN+rVV10 single point, 3 runs (6 atoms): from 6 s (200 k-points, light settings) to 19 s (200 k-points, spin-polarised, light settings) on 4 vCPUs (Intel Xeon), summing to 38 s.", "r²SCAN+rVV10 relaxation, 2 runs (6 atoms, 5 steps): 8 s (160 k-points) and 9 s (392 k-points) on 16 vCPUs (Intel Xeon).", "r²SCAN+rVV10 single point with band energies (6 atoms, 240 k-points, bands at 220 k-points): 5 s on 16 vCPUs (AMD EPYC).", "r²SCAN+rVV10 single point with density of states (6 atoms, 144 k-points, 1,152-point k-mesh for the density of states): 8 s on 16 vCPUs (Intel Xeon).", "r²SCAN+rVV10+SOC single point with density of states (6 atoms, 144 k-points, 1,152-point k-mesh for the density of states): 26 s on 16 vCPUs (Intel Xeon).", "Together these used 18 vCPU-minutes."]}}